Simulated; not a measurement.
{"material": "amorphous Ta₅₆Nb₃₀Bi₁₄ oxide", "nominal_atomic_percent": {"Bi": 4.17, "Nb": 8.93, "O": 70.24, "Ta": 16.67}, "how_its_cells_were_made": "The learned potential PET-MAD-S 1.6 cooled 6 melts of about 101 atoms (starting temperature 3900 to 4400 K) at 87 to 97 K/ps, with its pressure corrected to DFT's, to 45% of their starting temperature, and then to 300 K in a few ps. VASP, in r²SCAN+rVV10 without spin, then relaxed each glass's atoms and volume at 0 K. Springs kept the hot anions from pairing. So fast a quench leaves more disorder than a real glass has, and the composition may really crystallise or unmix.", "cell": "Number 6 of 6. One cell's values scatter about the glass's.", "atoms_in_the_cell": {"Bi": 4, "Nb": 9, "O": 71, "Ta": 17}, "structure": {"method": "A learned potential's quench, last relaxed in r²SCAN+rVV10 by our DFT code.", "cubic_cell_side_angstrom": 11.279, "positions_angstrom": {"Bi": [[0.57, 8.93, 7.46], [11.1, 2.92, 4.94], [4.87, 10.03, 10.16], [7.72, 3.76, 8.1]], "Nb": [[8.72, 9.21, 10.36], [4.18, 3.74, 8.03], [1.32, 2.02, 1.55], [3.78, 4.36, 0.12], [7.47, 0.85, 3.52], [4.53, 1.43, 1.58], [2.65, 7.0, 9.29], [8.44, 8.83, 6.72], [3.89, 8.15, 4.42]], "O": [[10.14, 2.33, 1.45], [8.99, 5.04, 6.99], [1.78, 8.87, 9.34], [9.89, 7.67, 7.55], [3.08, 2.64, 0.61], [3.3, 9.86, 4.71], [2.81, 0.79, 2.07], [0.81, 1.91, 3.29], [2.37, 6.94, 4.51], [10.27, 4.74, 3.28], [6.36, 6.96, 9.39], [4.12, 8.03, 8.56], [3.15, 8.12, 2.32], [2.86, 11.12, 10.18], [1.2, 9.42, 0.63], [3.13, 5.64, 1.38], [9.99, 4.96, 0.46], [5.23, 11.0, 8.33], [1.25, 6.78, 7.99], [2.69, 2.63, 8.24], [4.68, 7.5, 6.0], [7.06, 10.19, 6.28], [8.02, 10.45, 3.75], [9.32, 0.48, 10.3], [10.41, 10.88, 2.63], [3.39, 7.62, 11.14], [7.6, 5.03, 1.56], [0.51, 0.68, 0.37], [4.51, 2.93, 3.33], [0.6, 6.92, 2.35], [6.29, 7.69, 0.81], [5.44, 3.2, 1.15], [6.01, 4.98, 7.53], [7.87, 2.9, 2.89], [3.82, 3.98, 6.07], [5.09, 0.51, 0.15], [7.11, 9.85, 10.76], [9.33, 1.12, 4.62], [3.75, 1.18, 5.36], [5.71, 0.64, 2.86], [9.97, 10.62, 6.7], [6.32, 3.97, 4.68], [7.72, 4.67, 9.99], [0.39, 4.12, 7.14], [6.48, 1.35, 5.25], [0.51, 0.64, 8.88], [5.3, 5.7, 2.83], [10.11, 2.06, 7.76], [7.15, 7.52, 6.9], [1.1, 1.64, 6.18], [1.0, 3.86, 1.08], [0.95, 6.75, 10.85], [7.86, 0.96, 8.0], [9.77, 9.76, 0.51], [10.75, 9.81, 9.23], [0.61, 10.54, 4.81], [5.45, 2.39, 7.29], [8.43, 9.76, 8.47], [5.29, 5.6, 0.17], [5.32, 8.14, 3.26], [2.45, 5.03, 10.14], [8.66, 7.36, 10.71], [11.12, 6.34, 5.54], [10.58, 5.41, 9.24], [3.78, 5.71, 8.15], [4.77, 3.69, 9.79], [0.48, 3.21, 9.81], [1.44, 4.27, 4.3], [2.26, 10.59, 7.16], [8.05, 0.67, 1.61], [9.37, 8.83, 5.07]], "Ta": [[7.15, 6.19, 10.92], [0.84, 5.96, 4.04], [9.99, 10.62, 4.47], [2.22, 0.06, 5.55], [9.29, 4.0, 1.94], [6.18, 4.07, 2.78], [1.18, 10.55, 10.29], [6.37, 0.46, 7.08], [0.34, 4.87, 10.78], [4.88, 2.75, 5.2], [9.75, 0.27, 8.41], [10.61, 5.81, 7.41], [1.73, 7.72, 1.07], [5.46, 6.83, 7.66], [9.73, 0.38, 0.98], [4.74, 7.07, 1.6], [0.77, 2.47, 8.09]]}}, "density": {"method": "The volume that VASP's r²SCAN+rVV10 gave after the learned potential's quench.", "known_error": "It was 4% from the measured density (root mean square) in 45 oxide glasses and dense films.", "g_per_cm3": 6.81}, "thermal_conductivity": {"method": "Calculated by the harmonic theory of Allen and Feldman, in r²SCAN+rVV10 without spin, by our plane-wave PAW DFT code. That relaxed the cell's atoms again at its volume, to 0.003 eV/Å, and found its force constants by perturbation theory, at 500 eV and Γ. They were interpolated to 4×4×4 wavevectors, with the long-ranged forces of the Born charges. A mode's diffusivity sums its couplings to the others by the heat flux, and we gave that sum's delta function a Gaussian's standard deviation of 1.1 meV, which is four spacings of the lower half of the modes. The modes have Bose–Einstein statistics, and the structure is frozen at every temperature. Anharmonicity, the long free paths of sound waves, any electrons' heat and a film's interfaces are left out.", "known_error": "It usually reads low, and it failed its check on films. For about 55 bulk oxide glasses at room temperature, it gave a median 0.8 of the measured value, and 0.65 to 1.1 for eight in ten. About a quarter of those were measured as diffusivities, which we multiplied by our own heat capacities. For 19 oxide and nitride films the median was 0.8 too, but that range was 0.5 to 1.6, and it predicted the changes between one laboratory's films no better than assuming none. In–Zn and In–Ga–Zn oxides read 0.45 to 0.75, and no oxide of Hf or Zr could be checked. Other temperatures are nearly unchecked, and the cold values can be much lower still, as Si₃N₄'s was at 100 K.", "at_300_k_w_per_m_k": 0.693, "along_x_y_and_z_at_300_k_w_per_m_k": [0.689, 0.664, 0.727], "by_temperature_w_per_m_k": {"100 K": 0.351, "150 K": 0.479, "200 K": 0.573, "250 K": 0.642, "300 K": 0.693, "400 K": 0.76, "500 K": 0.799, "600 K": 0.824}}, "dielectric_response": {"method": "Perturbation theory in r²SCAN+rVV10 by our DFT code, on a shifted 2×2×2 mesh, with the ions' part from the harmonic modes at Γ. One soft mode can dominate that part in a cell.", "known_error": "These weren't themselves checked against measurements. In 356 oxide cells both constants were a median 2% above those of a method in VASP, whose static constant erred by about 25% against measured oxides. That one was 1.6 to 1.8 times too high for five of nine films with much La or Zr, and only 0.4 to 0.6 of the four highest measured constants, those of Nb₂O₅, SrTa₂O₆, LaLuO₃ and a bismuth borate.", "electronic_dielectric_constant": 4.53, "static_dielectric_constant": 25.2, "mean_born_charges_e": {"Bi": 4.52, "Nb": 6.06, "O": -2.54, "Ta": 6.32}}, "run_times": ["r²SCAN+rVV10 relaxation, perturbation theory with a field and Allen–Feldman sums in our DFT code (101 atoms): 698 s on 16 vCPUs (AMD EPYC)."]}